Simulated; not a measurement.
{"formula": "C9H8N2O2S", "space_group": "P2_1", "property": "Bader charges", "method": {"name": "r²SCAN+rVV10, with Bader's analysis of the density", "program": "our DFT code", "known_error": "In our tests on over 100 crystals, our DFT code's and VASP's mean charges of an element differed by 0.01 e in the median, and by about 0.3 e at most, in perchlorates, where our DFT code's match a calculation with all the electrons."}, "notes": ["Sites are numbered by element in the order of the structure's list, and are given only where an element's atoms differ by 0.05 e or more.", "A Bader charge is not an oxidation state: in a salt it's usually smaller, and in an alloy it also counts how the atoms share the space.", "Our own script averages the atoms' charges, and gives any maximum of the density on a bond between two like atoms of a non-metal or metalloid to those atoms.", "The remaining notes are on the crystal's structure and ground state.", "In a crystal of molecules, the gap in r²SCAN+rVV10 was typically 35 to 45% narrower than by G₀W₀ in our tests."], "structure": {"cell": {"a": 9.129, "b": 4.834, "c": 10.002, "beta": 91.36}, "sites": [["C", "2a", 0.0792, 0.0268, 0.2026], ["C", "2a", 0.0877, 0.22, 0.1007], ["C", "2a", 0.1992, 0.8565, 0.2316], ["C", "2a", 0.2145, 0.2439, 0.0265], ["C", "2a", 0.2511, 0.308, 0.4716], ["C", "2a", 0.2704, 0.9816, 0.6227], ["C", "2a", 0.3016, 0.5, 0.3673], ["C", "2a", 0.3269, 0.8779, 0.159], ["C", "2a", 0.3329, 0.072, 0.0561], ["H", "2a", -0.0192, 1.0067, 0.2605], ["H", "2a", -0.0062, 0.3511, 0.0783], ["H", "2a", 0.041, 0.9971, 0.6462], ["H", "2a", 0.2205, 0.3951, 0.9467], ["H", "2a", 0.3365, 0.3812, 0.2803], ["H", "2a", 0.3958, 0.6187, 0.4055], ["H", "2a", 0.4209, 0.7477, 0.1813], ["H", "2a", 0.4322, 0.087, -0.0008], ["O", "2a", 0.1812, 0.6747, 0.3352], ["O", "2a", 0.3491, 0.1348, 0.5321], ["N", "2a", 0.12, 0.2784, 0.5126], ["N", "2a", 0.1337, 0.0776, 0.6083], ["S", "2a", 0.3424, 0.7423, 0.7211]], "relaxed_in": "r²SCAN+rVV10", "starting_structure": "a measured one from the Crystallography Open Database"}, "values": {"mean_charges_e": {"C": 0.3, "H": 0.13, "O": -1.14, "N": -0.81, "S": 0.12}, "charges_of_unlike_sites_e": {"C1": -0.03, "C2": -0.04, "C3": 0.45, "C4": -0.04, "C5": 1.24, "C6": 0.7, "C7": 0.53, "C8": -0.03, "C9": -0.03, "H1": 0.07, "H2": 0.07, "H3": 0.52, "H4": 0.06, "H5": 0.11, "H6": 0.1, "H7": 0.06, "H8": 0.05, "N1": -0.76, "N2": -0.87}, "mean_basin_volumes_Å3": {"C": 9.5, "H": 6.0, "O": 13.3, "N": 13.1, "S": 33.5}}, "ground_state": {"method": "r²SCAN+rVV10", "program": "our DFT code", "energy_above_hull_meV_per_atom": 295, "magnetic_order": "none"}, "notes_on_the_results": {"notes": ["The remaining notes are on the crystal's structure and ground state.", "Its volume ends 6% smaller than in the measured structure from which it began. The calculation leaves out thermal and zero-point expansion."]}, "run_times": {"this_property": ["Our DFT code, r²SCAN+rVV10 single point with Bader charges (44 atoms, 80 k-points): 30 s on 16 vCPUs (AMD EPYC)."]}}